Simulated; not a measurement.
{"title": "On bare β-Ga₂O₃(010), Hacac hands one acac to one Ga atom, while the rest of it bonds to an O atom", "sort": "barrier of a ligand's transfer to an oxide", "process": "A model of a step in thermal atomic layer etching. Materials and reagents are varied systematically, so this pair needn't be a known or workable etch.", "equation": "O* + Hacac → O–H* + acac*", "notation": "A star marks what is bound to the surface. Each gas is the one written molecule, though some would condense or form dimers, as those of Al and Ga do strongly. acac is acetylacetonate.", "surface": "bare β-Ga₂O₃(010). The reacting atom is one of the top Ga atoms, chosen for its low coordination. It starts with 3 O as neighbours. Only paths that hand the ligand to that atom were searched.", "series": [{"series": "On oxides, Hacac hands one acac to a metal atom, while the rest of it bonds to an O atom", "what_changes": "the surface", "here": "bare β-Ga₂O₃(010)"}, {"series": "On bare β-Ga₂O₃(010), HL hands one L to one Ga atom, while the rest of it bonds to an O atom", "what_changes": "the ligand L", "here": "acac"}], "method": {"slab": "The slab was cut from the bulk crystal, with 6 planes, of which the lowest 2 are held. Its back is bare and relaxed. For this record DFT relaxed all but the 40 held atoms of the slab's 120 (Ga₄₈O₇₂), in a periodic cell of 11.59 by 12.21 Å at 104° (1.37 nm²) that is 27.5 Å high.", "dft": "Plane-wave PAW DFT, with a cutoff of 540 eV (around which the plane waves fade out), the Γ point alone, Gaussian smearing of 0.02 eV and a dipole correction. Each gas is one molecule in a box, at the same cutoff. Structures were converged on r²SCAN+rVV10's own forces, to 0.03 eV/Å unless a doubt says otherwise, by our optimiser, in which a learned potential only chooses the next point. Each energy is then a single point with a search for lower electronic states, magnetic ones included. The values in HSE06-D3(BJ), rev-vdW-DF2, RPBE and ωB97M-V are such single points on r²SCAN+rVV10's structures, and not those methods' own minima or saddles. RPBE has no dispersion term, so can put a state that dispersion binds, as it does a large adsorbed molecule, far too high.", "search": "Paths were searched with the potential PET-MAD (PET-MAD-S 1.6, learned from r²SCAN without spin), with D3(BJ) added. From 16 choices of reacting atoms it relaxed 224 poses with the bonds half made, tried to climb from 42 of them to saddles, and drove the bonds from 20 other starts, and found 22 paths, repeats included. The choices were of these sorts: H goes to a bridging O of the same Ga atom; H goes to a bridging O that isn't bonded to that Ga atom. One of the lowest paths was then tried in DFT. A lower path, or another reaction altogether, may exist. Any barrier between the gas and the path's start wasn't searched for in DFT.", "zero_point_terms": "They are harmonic, from the vibrations of 20 atoms at and around the reacting bonds, with all the others held."}, "known_errors": ["This sort of step hasn't been checked against measurements on surfaces.", "A search with twice the effort and another seed led DFT to a highest saddle or a product over 0.1 eV lower in 8 of 28 repeated cases (by up to 1.19 eV), and to another sort of outcome in 3. On bare oxides alone, it found a lower one in 4 of 7. A finer k-mesh changed 14 cases' energies by 0.003 eV on average (0.4% of their mean size), and by at most 0.01.", "Molecules and crystals passed our check of the changes between like cases, against measured or tabulated enthalpies, which include the vibrations that these energies lack. r²SCAN+rVV10's mean errors, with their shares of the enthalpies' mean size, were 0.17 eV (5%) for 19 sublimations of halides, 0.10 eV (9%) for 13 gaseous dimers and adducts, 0.31 eV (33%) for 9 gas reactions that each exchange two to four F for Cl (half of it from InF₃ alone) and 0.33 eV (35%) for 4 reactions that form gaseous acetylacetonates. In the first two groups its values mostly lie above the enthalpies. On r²SCAN+rVV10's structures the four shares were 4, 8, 50 and 52% in HSE06-D3(BJ); 11, 10, 39 and 46% in rev-vdW-DF2; 43, 42, 41 and 53% in RPBE; 4, 5, 35 and 24% in ωB97M-V.", "Energies are electronic ones, extrapolated to no smearing, with no zero-point, thermal or entropy terms and no spin–orbit coupling. They hold for this slab and coverage, and the slab's size wasn't varied for this case."], "reacting_bonds": {"site_and_mechanism": "H goes to a bridging O of the same Ga atom", "bonds_to_form": ["O122–Ga104", "H121–O111"], "bonds_to_break": ["H121–O128"], "bonds_free_to_break_or_stay": ["O111–Ga104"]}, "outcome": "No barrier was found along this path. DFT followed it downhill to the reacted state. It starts 0.37 eV below the reactants apart, with the gas's nearest atom 3.2 Å from one of the surface's. The gas can also stay whole, as the adsorbed complex, and the barrier from that is unknown.", "values": [{"quantity": "barrier from the path's start to its end", "definition": "No saddle was found, in r²SCAN+rVV10. The other methods didn't test that.", "eV": {"r²SCAN+rVV10": 0.0}}, {"quantity": "adsorption energy", "definition": "The energy of the adsorbed complex less that of the reactants apart. It's negative where the gas binds, before it reacts. Only places near the reacting sites were searched.", "eV": {"r²SCAN+rVV10": -2.02, "HSE06-D3(BJ)": -1.87, "rev-vdW-DF2": -1.6, "RPBE": -0.31, "ωB97M-V": -2.01}, "agreement": "The slab's 4 methods with dispersion agree on the sign, and span 0.42 eV, or 21% of r²SCAN+rVV10's value. RPBE, without dispersion, has the same sign as r²SCAN+rVV10.", "zero_point_term_to_add_eV": {"r²SCAN+rVV10": 0.07}}, {"quantity": "reaction energy", "definition": "The energy of the path's end less that of the reactants apart. It's negative where the step releases energy. The product is the minimum in which this path ends, and may not be the lowest.", "eV": {"r²SCAN+rVV10": -3.34, "HSE06-D3(BJ)": -3.24, "rev-vdW-DF2": -2.82, "RPBE": -1.7, "ωB97M-V": -3.4}, "agreement": "The slab's 4 methods with dispersion agree on the sign, and span 0.58 eV, or 17% of r²SCAN+rVV10's value. RPBE, without dispersion, has the same sign as r²SCAN+rVV10.", "zero_point_term_to_add_eV": {"r²SCAN+rVV10": 0.08}}, {"quantity": "reaction energy once the surface has settled", "definition": "The same equation's energy, with the surface after in the lowest form that a separate search found for the ligand on that atom. It was relaxed by DFT, at a cutoff of 570 eV throughout, and no path to it was calculated. This record's doubts don't cover that form. The surface's own O may have changed sites or bonds in it. In that form, 1 of the surface's own O has changed site. That state's energy includes this, on which the methods can differ much.", "eV": {"r²SCAN+rVV10": -3.84, "rev-vdW-DF2": -3.28, "RPBE": -2.25, "HSE06-D3(BJ)": -3.82, "ωB97M-V": -3.91}, "agreement": "The slab's 4 methods with dispersion agree on the sign, and span 0.63 eV, or 16% of r²SCAN+rVV10's value. RPBE, without dispersion, has the same sign as r²SCAN+rVV10."}], "states": {"about": "All of these are r²SCAN+rVV10's, unless a key names another method. An atom's number is its place in the cell, and a bonded neighbour is any atom within about 1.3 times the sum of the covalent radii, which at a saddle can be a mere contact. Energies count from the surface before the step, with any arriving gas far away. A slab's gap and edges are those of the whole thin slab at its k-points, surface states and underside included, so they aren't the material's own. Where a molecule has no bound empty level, its LUMO is a state of its box. The dipole is the whole cell's, and is positive where its positive end is on top.", "in_order": [{"state": "the surface before the step", "is": "a minimum", "lengths_Å": {"O111–Ga104": 1.73}, "bonded_neighbours_Å": {"Ga104": "O111 1.73, O116 1.79, O98 1.83", "O111": "Ga104 1.73, Ga85 1.85"}, "bader_charges_e": {"Ga104": 1.85, "O111": -1.24}, "gap_eV": {"r²SCAN+rVV10": 1.92, "HSE06-D3(BJ)": 3.11}, "band_edges_from_the_vacuum_eV": {"r²SCAN+rVV10": {"highest_filled": -6.41, "lowest_empty": -4.48}, "HSE06-D3(BJ)": {"highest_filled": -7.19, "lowest_empty": -4.08}}, "dipole_e_Å": 0.0}, {"state": "the arriving gas", "is": "a molecule of C₅H₈O₂", "lengths_Å": {"H121–O128": 1.03}, "bonded_neighbours_Å": {"H121": "O128 1.03", "O122": "C123 1.25", "O128": "H121 1.03, C126 1.31"}, "bader_charges_e": {"H121": 0.64, "O122": -1.2, "O128": -1.2}, "homo_lumo_gap_eV": {"r²SCAN+rVV10": 4.08, "HSE06-D3(BJ)": 4.96}}, {"state": "the adsorbed complex", "is": "a minimum off the path, the lowest that was found with the gas whole, which may lie at another site", "energy_eV": -2.02, "lengths_Å": {"H121–O128": 1.03, "O122–Ga104": 1.98, "O128–Ga102": 2.17}, "bonded_neighbours_Å": {"Ga102": "O109 1.74, O114 1.82, O100 1.83, O128 2.17", "Ga104": "O111 1.75, O116 1.83, O98 1.86, O122 1.98", "H121": "O128 1.03", "O122": "C123 1.28, Ga104 1.98", "O128": "H121 1.03, C126 1.35, Ga102 2.17"}, "bader_charges_e": {"Ga102": 1.9, "Ga104": 1.94, "H121": 0.66, "O122": -1.25, "O128": -1.21, "sum over the atoms from the gas": 0.11}, "gap_eV": {"r²SCAN+rVV10": 1.64, "HSE06-D3(BJ)": 2.78}, "dipole_e_Å": 1.14, "other_bonds_since_the_reactants": "Ga102–O128 formed"}, {"state": "the path's start", "is": "no minimum, but the point from which DFT's free relaxation began, as the potential's search placed it", "energy_eV": -0.37, "lengths_Å": {"O122–Ga104": 3.22, "H121–O111": 3.27, "H121–O128": 1.02, "O111–Ga104": 1.73}}, {"state": "the path's end", "is": "a minimum", "energy_eV": -3.34, "lengths_Å": {"O122–Ga104": 2.3, "H121–O111": 0.96, "H121–O128": 2.23, "O111–Ga104": 1.93}, "bonded_neighbours_Å": {"Ga104": "O116 1.82, O98 1.85, O128 1.91, O111 1.93, O122 2.30", "O111": "H121 0.96, Ga85 1.93, Ga104 1.93", "H121": "O111 0.96", "O122": "C123 1.29, Ga102 1.93, Ga104 2.30", "O128": "C126 1.28, Ga104 1.91"}, "bader_charges_e": {"Ga104": 2.01, "O111": -1.26, "H121": 0.6, "O122": -1.25, "O128": -1.24, "sum over the atoms from the gas": -0.04}, "gap_eV": {"r²SCAN+rVV10": 1.95, "HSE06-D3(BJ)": 3.14}, "dipole_e_Å": 1.02, "other_bonds_since_the_reactants": "Ga102–O122 and Ga104–O128 formed"}]}, "structures": {"about": "Positions in Å of the reacting groups and the atoms that hold them, with the vacuum along +z. The minima and saddles are r²SCAN+rVV10's. The slab is periodic in its plane, so two bonded atoms may be printed a cell apart.", "the path's start": "Ga85 1.60 10.00 12.37; O98 4.45 11.80 12.26; Ga102 7.27 13.31 13.44; Ga104 4.33 10.51 13.56; O111 2.72 9.96 13.85; O116 5.86 9.58 13.77; H121 3.31 10.63 16.99; O122 4.73 11.17 16.69; C123 5.39 10.62 17.61; C124 6.85 10.91 17.76; C125 4.76 9.73 18.53; C126 3.41 9.48 18.45; C127 2.68 8.55 19.35; O128 2.66 10.06 17.54; H129 7.43 9.98 17.78; H130 7.03 11.41 18.72; H131 7.21 11.55 16.96; H132 5.35 9.24 19.30; H133 1.87 9.08 19.84; H134 3.34 8.11 20.09; H135 2.23 7.76 18.74", "the path's end": "Ga85 1.53 10.00 12.20; O98 4.40 11.82 12.36; Ga102 7.11 13.05 13.63; Ga104 4.48 10.79 13.89; O111 2.80 9.86 13.64; O116 5.79 9.52 13.74; H121 2.31 9.90 14.47; O122 6.25 11.88 14.89; C123 6.62 11.57 16.09; C124 8.06 11.73 16.43; C125 5.71 11.09 17.02; C126 4.35 10.96 16.79; C127 3.41 10.66 17.91; O128 3.78 11.10 15.65; H129 8.58 10.89 15.95; H130 8.23 11.70 17.50; H131 8.47 12.65 16.00; H132 6.08 10.88 18.02; H133 2.62 11.41 17.93; H134 3.92 10.63 18.88; H135 2.93 9.69 17.73"}, "run_times": ["search for a molecule's low forms with the learned potential OrbMol-v2 (15 atoms): 105 s on 8 vCPUs (AMD EPYC).", "search for the step's paths with the learned potential PET-MAD and D3(BJ) (135 atoms): 3,616 s on 16 vCPUs (Intel Xeon).", "r²SCAN+rVV10 relaxation, with the learned potential PET-MAD choosing the steps, 12 runs (120 to 135 atoms): 43 to 119 s each on 16 vCPUs (AMD EPYC, Intel Xeon).", "r²SCAN+rVV10 single point, with a search for lower electronic states, 14 runs (120 to 135 atoms): 66 to 149 s each on 16 vCPUs (AMD EPYC, Intel Xeon).", "r²SCAN+rVV10 relaxation of a molecule in the DFT code, with the learned potential PET-MAD choosing the steps (15 atoms): 26 s on 8 vCPUs (AMD EPYC).", "r²SCAN+rVV10 single point of a molecule in the DFT code, with a search for lower electronic states, 2 runs (15 atoms): 35 to 48 s each on 8 vCPUs (AMD EPYC).", "r²SCAN+rVV10 search for saddles and their ends in the DFT code, with the learned potential PET-MAD choosing the steps (135 atoms): 425 s on 16 vCPUs (AMD EPYC).", "rev-vdW-DF2 single point of a molecule in the DFT code, with a search for lower electronic states, 2 runs (15 atoms): 24 to 30 s each on 8 vCPUs (AMD EPYC).", "RPBE single point of a molecule in the DFT code, with a search for lower electronic states, 2 runs (15 atoms): 13 to 18 s each on 8 vCPUs (AMD EPYC).", "HSE06-D3(BJ) single point of a molecule in the DFT code, with a search for lower electronic states (15 atoms): 35 s on 8 vCPUs (AMD EPYC).", "ωB97M-V single point of a molecule in the DFT code, with a search for lower electronic states (15 atoms): 82 s on 8 vCPUs (AMD EPYC).", "rev-vdW-DF2 single point, with a search for lower electronic states, 3 runs (120 to 135 atoms): 42 to 68 s each on 16 vCPUs (AMD EPYC).", "RPBE single point, with a search for lower electronic states, 3 runs (120 to 135 atoms): 30 to 104 s each on 16 vCPUs (AMD EPYC, Intel Xeon).", "HSE06-D3(BJ) single point, with a search for lower electronic states (120 atoms): 236 s on 16 vCPUs (AMD EPYC).", "ωB97M-V single point, with a search for lower electronic states (120 atoms): 797 s on 16 vCPUs (AMD EPYC).", "rev-vdW-DF2 single points on 2 structures in the DFT code, with a search for lower electronic states (135 atoms): 158 s on 16 vCPUs (AMD EPYC).", "RPBE single points on 2 structures in the DFT code, with a search for lower electronic states (135 atoms): 116 s on 16 vCPUs (AMD EPYC).", "HSE06-D3(BJ) single points on 2 structures in the DFT code, with a search for lower electronic states (135 atoms): 716 s on 16 vCPUs (AMD EPYC).", "ωB97M-V single points on 2 structures in the DFT code, with a search for lower electronic states (135 atoms): 2,436 s on 16 vCPUs (AMD EPYC).", "r²SCAN+rVV10 force constants by finite differences in the DFT code, 3 runs (120 to 135 atoms): 247 to 1,131 s each on 16 vCPUs (AMD EPYC).", "r²SCAN+rVV10 force constants by finite differences in the DFT code (15 atoms): 379 s on 8 vCPUs (AMD EPYC).", "search for low forms with the learned potential PET-MAD and D3(BJ), 4 runs (122 to 135 atoms): 1,734 to 3,178 s each on 16 vCPUs (AMD EPYC, Intel Xeon).", "search for low forms with the learned potential PET-MAD and D3(BJ) (120 atoms): 2,287 s on 32 vCPUs (AMD EPYC).", "HSE06-D3(BJ) single point, with a search for lower electronic states (120 atoms): 12 s on one H200.", "ωB97M-V single point, with a search for lower electronic states (120 atoms): 27 s on one H200.", "HSE06-D3(BJ) single point, with a search for lower electronic states (135 atoms): 18 s on one H100.", "ωB97M-V single point, with a search for lower electronic states (135 atoms): 45 s on one H100.", "r²SCAN+rVV10 relaxation of a molecule in the DFT code, with the learned potential OrbMol-v2 choosing the steps (15 atoms): 28 s on 16 vCPUs (AMD EPYC).", "HSE06-D3(BJ) single point of a molecule in the DFT code, with a search for lower electronic states (15 atoms): 13 s on one H200.", "ωB97M-V single point of a molecule in the DFT code, with a search for lower electronic states (15 atoms): 21 s on one H200."]}